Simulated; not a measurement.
{"formula": "YBiO2S", "space_group": "P3m1", "property": "electronic permittivity and Born charges", "method": {"name": "HSE06 perturbation theory, with the ions held, on the structure from r²SCAN", "program": "dft", "known_error": "In our tests of HSE06 on 19 crystals without moments, the electronic permittivity was typically 2% from the measured one, and at worst 35% too low."}, "notes": ["The indices and the reflectance, at normal incidence, hold well below the gap and above the vibrations, and the polarisability is by Clausius and Mossotti's relation. A single permittivity is a mean over directions, and the single index and the reflectance follow from the mean electronic permittivity. The principal indices are listed lowest first, and the birefringence is their spread.", "Tensors have x along a and y in the plane of a and b, and a Born tensor is that of the atom at its site's listed position, with a row for each direction of the field. An element's sites are numbered in the structure's order.", "The structure's stability wasn't tested in HSE06.", "The values leave out spin–orbit coupling.", "The remaining notes are on the crystal's structure and ground state.", "Without spin–orbit coupling, the gap in r²SCAN of a compound of Pb, Bi or Po can be far wider than the real one, as it is in PbTe and Bi₂Te₃.", "With spin–orbit coupling a gap in r²SCAN is usually too narrow, so it needn't be nearer the real one than the gap without."], "values": {"electronic_permittivity": 6.25, "refractive_index": 2.5, "principal_refractive_indices": [2.496, 2.496, 2.508], "birefringence": 0.012, "reflectance_below_the_gap": 0.184, "electronic_polarisability_Å3_per_formula_unit": 13.3, "electronic_permittivity_tensor": [[6.23, 0, 0], [0, 6.23, 0], [0, 0, 6.29]], "born_charges_e": [{"site": "Y", "mean": 4.06, "tensor": [[3.72, 0, 0], [0, 3.72, 0], [0, 0, 4.72]]}, {"site": "Bi", "mean": 4.92, "tensor": [[5.0, 0, 0], [0, 5.0, 0], [0, 0, 4.75]]}, {"site": "O1", "mean": -3.26, "tensor": [[-3.53, 0, 0], [0, -3.53, 0], [0, 0, -2.7]]}, {"site": "O2", "mean": -2.95, "tensor": [[-2.51, 0, 0], [0, -2.51, 0], [0, 0, -3.82]]}, {"site": "S", "mean": -2.77, "tensor": [[-2.68, 0, 0], [0, -2.68, 0], [0, 0, -2.94]]}]}, "structure": {"cell": {"a": 3.868, "c": 6.74}, "sites": [["Y", "1a", 0, 0, 0], ["Bi", "1b", "1/3", "2/3", 0.4373], ["O", "1a", 0, 0, 0.3376], ["O", "1b", "1/3", "2/3", 0.0901], ["S", "1c", "2/3", "1/3", 0.733]], "relaxed_in": "r²SCAN", "starting_structure": "a calculated one from the Open Quantum Materials Database"}, "ground_state": {"method": "r²SCAN", "program": "dft", "energy_above_hull_meV_per_atom": 61, "magnetic_order": "none"}, "run_times": {"this_property": ["HSE06 single point (5 atoms, 36 k-points): 5 s on 16 vCPUs (Intel Xeon).", "HSE06 DFPT permittivity and Born charges with their ground state (5 atoms, 36 k-points, further k-points of its own for the field's response): 39 s on 16 vCPUs (Intel Xeon).", "Together these used 12 vCPU-minutes."]}}